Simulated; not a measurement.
{"formula": "La2MoO6", "space_group": "I4_1/acd", "property": "infrared spectrum", "method": {"name": "r²SCAN, from the harmonic vibrations at Γ and the Born charges", "program": "dft", "known_error": "In our tests of r²SCAN on 200 measured infrared and Raman lines of 41 crystals, half of the frequencies were within 1.6% and nine in ten within 7%, soft ones worst, but no intensity was compared with a measurement."}, "notes": ["By symmetry, the optical modes are 5A1g + 6B1g + 7B2g + 15Eg, seen in Raman spectra alone; 6A2u + 14Eu, seen in infrared spectra alone; and 6A1u + 6A2g + 5B1u + 6B2u, seen in neither.", "The lines are at their harmonic, transverse frequencies. Stability away from Γ wasn't calculated. Only some are described one by one, mostly the strongest. Intensities are areas, averaged over directions and for a mole of the formula as it's written. A relative one has the largest as 100, and is null where symmetry forbids the line. Brackets give the direction of the field that is absorbed. Only the main shares of the kinetic energy are given. A line with no motion named may still stretch bonds.", "The remaining notes are on the crystal's structure and ground state.", "In a wide-gap oxide of Ti, V, Nb, Ta, Mo or W, the gap in r²SCAN is typically 0 to 15% below the measured edge of absorption, by our tests."], "values": {"infrared_active_lines": 20, "strongest_line_cm-1": 762, "its_intensity_km_per_mol": 2162, "total_intensity_km_per_mol": 8047, "highest_polar_longitudinal_frequency_cm-1": 916, "lines": [{"frequency_cm-1": 51, "symmetry": "Eu (⊥ c)", "relative_intensity": 0, "raman_active": false, "kinetic_energy": "La 85%"}, {"frequency_cm-1": 141, "symmetry": "A2u (∥ c)", "relative_intensity": 15, "raman_active": false, "kinetic_energy": "La 36%, Mo 36%, O 28%", "motion": "shifts MoO₄ groups"}, {"frequency_cm-1": 268, "symmetry": "Eu (⊥ c)", "relative_intensity": 46, "raman_active": false, "kinetic_energy": "O 94%", "motion": "stretches La–O"}, {"frequency_cm-1": 287, "symmetry": "Eu (⊥ c)", "relative_intensity": 42, "raman_active": false, "kinetic_energy": "O 89%", "motion": "stretches La–O"}, {"frequency_cm-1": 311, "symmetry": "Eu (⊥ c)", "relative_intensity": 44, "raman_active": false, "kinetic_energy": "O 95%", "motion": "stretches La–O"}, {"frequency_cm-1": 335, "symmetry": "Eu (⊥ c)", "relative_intensity": 9, "raman_active": false, "kinetic_energy": "O 84%, Mo 16%", "motion": "bends MoO₄ groups"}, {"frequency_cm-1": 440, "symmetry": "A2u (∥ c)", "relative_intensity": 53, "raman_active": false, "kinetic_energy": "O 93%", "motion": "stretches La–O"}, {"frequency_cm-1": 762, "symmetry": "Eu (⊥ c)", "relative_intensity": 100, "raman_active": false, "kinetic_energy": "O 83%, Mo 17%", "motion": "stretches Mo–O antisymmetrically"}, {"frequency_cm-1": 849, "symmetry": "A2u (∥ c)", "relative_intensity": 50, "raman_active": false, "kinetic_energy": "O 76%, Mo 24%", "motion": "stretches Mo–O antisymmetrically"}, {"frequency_cm-1": 916, "symmetry": "B1g", "relative_intensity": null, "raman_active": true, "kinetic_energy": "O 77%, Mo 23%", "motion": "stretches Mo–O antisymmetrically"}], "all_absorbing_lines_cm-1": [51, 78, 87, 116, 129, 141, 202, 233, 250, 268, 279, 287, 296, 311, 335, 367, 440, 762, 799, 849], "their_relative_intensities": [0, 0, 6, 1, 0, 15, 0, 1, 0, 46, 0, 42, 5, 44, 9, 0, 53, 100, 0, 50]}, "structure": {"origin_choice": 2, "cell": {"a": 5.799, "c": 32.122}, "sites": [["La", "16d", 0, 0.25, 0.0385], ["Mo", "8a", 0, 0.25, 0.375], ["O", "16e", 0.2441, 0, 0.25], ["O", "32g", 0.1667, 0.0816, 0.8398]], "relaxed_in": "r²SCAN", "starting_structure": "a calculated one from the Materials Project"}, "ground_state": {"method": "r²SCAN", "program": "dft", "energy_above_hull_meV_per_atom": 0, "magnetic_order": "none"}, "notes_on_the_results": {"notes": ["The Born charges, as means over directions and each element's atoms, are 4.29 for La, 4.77 for Mo and −2.23 for O."]}, "run_times": {"this_property": ["r²SCAN DFPT Γ-point phonons, permittivity and Born charges with their ground state (36 atoms, 25 k-points): 67 min on 16 vCPUs (Intel Xeon)."]}}